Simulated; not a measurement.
{"material": "amorphous SiO₂/largely crystalline HfO₂ with an oxide layer of 75% Ge and 25% Al", "family": "dipole layers between amorphous silica and largely crystalline hafnia", "design": {"dopant": "Ge", "codopant": "Al", "share": 25}, "added_cations_1e14_per_cm2": {"Al": 1.81, "Ge": 5.44}, "method": "Learned potentials made this structure. NEP89 quenched the two films, and PET-MAD relaxed them, and then, with every mass set to 25 u, melted the middle of the stack at 5000 K, held it at 3200 K for 4.5 ps, cooled it to 1400 K in 9 ps and then to 100 K, and relaxed it. r²SCAN at 500 eV (PAW, Γ point, dipole correction) then relaxed it for up to 12 steps, towards 0.12 eV/Å. Atoms tagged 0 stayed where the potentials put them, and those tagged 2 moved as one body. The undoped stacks' and crystalline oxides' values were calculated beforehand in the DFT code, with the same PAW files. A threshold shift is the vacuum step of a blank, which is the same stack with a layer of HfO₂, less this stack's.", "check_against_measurements": "This method missed its check: for six elements, differences between mean shifts were 0.32 V off, where 0.25 was allowed and predicting no change gives 0.44. That supports a large change's direction, and not its size. The other quantities are unchecked. Measured with Al alone, in other stacks: +40 mV for each 10¹⁴/cm² (Suarez-Segovia et al., IEEE Electron Device Letters), and +0.12 V for 0.56 nm of its oxide (Zheng et al., IEEE Transactions on Electron Devices, 2022). No measured shift was compared for Ge.", "limits": "There is no silicon channel, gate metal or fixed charge, and the layer was put at the interface by hand. The potentials have no explicit long-range electrostatics. PET-MAD's energies favour large dipoles more than r²SCAN's do, so it probably exaggerates differences between layers. The slab's free faces can set its gap. The melt's height is fixed by an assumed volume for each oxide, which the added thickness mostly repeats.", "note": "This is one small glass. Its step scatters from glass to glass by 0.6 to 1.2 V, depending on the layer, so only the mean of many is a prediction. A state's shares are as the DFT code divides it among the atoms, and another division would give other shares.", "zero_of_the_shifts": "The blank only adds HfO₂ to HfO₂, which should shift nothing, yet its vacuum step lies 0.26 ± 0.05 V from that of the stack with no layer, for an unknown cause. So the zero of these shifts is unsure by about that much, and those from the blank were mostly more negative than the measured ones.", "threshold_shift_of_all_cells_V": {"mean": 0.017, "standard_error": 0.077, "cells": 126, "mean_from_the_stack_with_no_layer": 0.277}, "r2SCAN": {"vacuum_step_hafnia_less_silica_eV": -0.993, "slab_gap_eV": 3.622, "highest_filled_state_shares": {"Si": 0.0, "O": 0.95, "Hf": 0.05, "Ge": 0.0, "Al": 0.0}, "lowest_empty_state_shares": {"Si": 0.03, "O": 0.61, "Hf": 0.06, "Ge": 0.27, "Al": 0.03}, "threshold_shift_V": -0.802, "largest_force_left_eV_per_angstrom": 0.292, "dopants": {"Al": {"effective_coordination_number": 4.66, "oxygen_bond_angstrom": 1.87, "share_of_its_oxygens_on_Si": 0.1, "share_of_its_oxygens_on_Hf": 0.7}, "Ge": {"effective_coordination_number": 3.97, "oxygen_bond_angstrom": 1.764, "share_of_its_oxygens_on_Si": 0.33, "share_of_its_oxygens_on_Hf": 0.43}}, "Si_O_Si_bridges": 44, "oxygens_on_one_Si": 8, "O_O_bonds": 0}, "structure_from_the_learned_potentials": {"cell_angstrom": [10.5, 10.5, 29.0], "elements": "Si O O Si O O Si O O O O O O O O O O O Si Si O Si O O O O Si Si O O Si O O Si Si O Si O Si Si O O O O Si Si O O O O O O O Si Si O O O Si Si Si O O Si O O O Si O O O Si O O O O Hf O O O O Hf O O O O Hf O O O O O O Hf O Hf O O Hf O O O O Hf Hf Hf Hf Hf O Hf Hf Hf Hf O Hf Hf Hf O Hf O O O O Hf O Hf O O O O O O O O O O Hf O O Hf O Hf O O Ge Al O Ge O O O O O Ge Ge O Al O O O O O Ge O O O Ge", "tags": "00100110100011011001000010011011101100100111100001101101110010010111010111121121111211222212122221221222112121112122112211122111221212221122211211111111111111111111111", "positions_angstrom": [[9.808, 4.388, 6.245], [6.827, 3.411, 8.039], [8.884, 5.85, 11.691], [0.954, 9.727, 6.692], [6.502, 7.398, 5.696], [4.848, 6.864, 10.22], [3.016, 4.523, 9.496], [2.878, 5.903, 8.601], [8.601, 7.65, 10.001], [0.759, 0.532, 5.707], [5.803, 4.938, 6.248], [9.678, 7.114, 7.7], [4.504, 5.497, 17.975], [4.677, 0.285, 11.485], [9.866, 4.404, 7.86], [2.813, 8.232, 9.423], [8.23, 1.913, 14.92], [4.779, 7.23, 7.534], [6.358, 0.833, 6.68], [8.978, 0.389, 11.494], [8.28, 4.0, 5.851], [10.03, 7.358, 6.137], [0.396, 3.266, 5.752], [7.738, 0.859, 7.579], [6.775, 4.39, 10.44], [0.888, 8.255, 6.011], [6.811, 3.658, 6.442], [9.802, 6.835, 10.75], [2.181, 9.774, 11.362], [4.859, 0.7, 7.397], [0.012, 4.334, 9.331], [0.891, 8.296, 14.289], [5.525, 2.56, 12.404], [3.263, 0.778, 7.831], [5.908, 3.446, 9.358], [3.491, 4.881, 11.052], [3.914, 7.117, 8.877], [10.159, 9.804, 7.714], [5.94, 1.324, 11.44], [6.037, 6.415, 6.892], [4.265, 3.652, 8.858], [0.823, 3.149, 13.424], [5.982, 1.942, 9.954], [1.558, 3.764, 9.432], [4.097, 6.322, 11.601], [0.844, 1.93, 6.557], [7.196, 6.24, 8.05], [6.655, 10.052, 5.699], [10.175, 5.834, 5.57], [2.372, 1.661, 11.933], [0.191, 5.852, 9.843], [2.39, 1.992, 7.12], [0.438, 7.936, 11.112], [3.131, 0.532, 11.013], [7.415, 8.677, 6.094], [9.369, 9.677, 12.573], [9.37, 3.675, 10.305], [3.134, 0.907, 9.445], [9.21, 0.554, 8.226], [8.287, 7.394, 8.469], [0.981, 1.699, 12.774], [6.299, 2.237, 5.836], [8.869, 8.301, 5.449], [2.026, 8.246, 10.876], [10.222, 1.77, 7.757], [8.049, 3.562, 12.636], [7.398, 0.702, 11.811], [4.942, 7.208, 14.489], [7.6, 8.695, 7.736], [9.084, 0.305, 9.858], [2.43, 9.941, 7.36], [8.228, 4.387, 11.265], [6.323, 0.205, 19.844], [10.154, 1.441, 11.913], [6.196, 7.971, 19.712], [6.21, 9.025, 23.54], [6.163, 4.088, 18.251], [3.032, 10.124, 16.003], [2.712, 9.028, 23.541], [1.205, 0.568, 17.571], [9.693, 5.591, 19.887], [9.465, 8.932, 17.294], [7.564, 5.57, 17.625], [4.457, 6.622, 21.537], [4.428, 0.281, 18.111], [4.977, 8.852, 14.266], [4.455, 2.624, 23.113], [9.708, 6.586, 23.498], [0.959, 9.347, 21.728], [2.708, 3.773, 23.551], [7.625, 8.157, 17.7], [6.206, 1.332, 23.484], [6.159, 0.015, 16.167], [2.709, 10.462, 22.008], [0.951, 1.377, 21.528], [6.211, 10.463, 22.011], [4.454, 1.372, 21.528], [1.105, 8.376, 17.292], [9.71, 10.466, 22.014], [9.71, 9.03, 23.546], [7.332, 2.538, 17.521], [4.46, 9.345, 21.722], [7.959, 1.376, 21.532], [4.46, 7.878, 23.118], [0.757, 1.477, 19.419], [8.06, 1.583, 19.374], [0.956, 2.624, 23.118], [2.835, 4.33, 18.166], [6.203, 3.773, 23.541], [0.857, 6.731, 19.338], [7.959, 6.776, 19.37], [1.588, 7.054, 15.711], [7.961, 7.879, 23.119], [4.458, 3.042, 17.846], [6.207, 5.213, 22.017], [2.707, 5.214, 22.024], [4.444, 6.919, 19.417], [2.464, 2.73, 19.348], [0.959, 7.881, 23.123], [9.707, 1.334, 23.489], [6.293, 5.427, 19.866], [2.584, 7.941, 19.515], [6.061, 3.587, 14.897], [9.709, 5.216, 22.024], [7.962, 6.625, 21.536], [2.744, 9.511, 18.178], [9.342, 7.256, 16.086], [2.703, 5.398, 19.876], [7.959, 4.099, 21.731], [7.963, 9.347, 21.726], [1.48, 5.76, 17.588], [2.709, 6.586, 23.494], [9.74, 7.963, 19.114], [2.705, 1.331, 23.479], [0.958, 4.1, 21.736], [6.212, 6.583, 23.489], [6.146, 9.469, 18.265], [2.611, 0.185, 19.872], [4.454, 4.096, 21.726], [7.957, 2.627, 23.118], [9.706, 3.776, 23.55], [4.379, 1.7, 19.442], [4.228, 1.247, 14.446], [0.955, 6.627, 21.54], [7.885, 6.259, 15.998], [1.794, 0.96, 15.921], [9.732, 2.663, 19.138], [1.876, 3.824, 14.629], [4.952, 6.441, 12.992], [6.207, 2.749, 19.758], [9.5, 10.002, 15.537], [8.49, 4.893, 15.071], [1.017, 0.641, 14.135], [7.77, 3.487, 14.36], [10.329, 9.634, 14.063], [9.701, 0.227, 19.917], [7.566, 1.195, 16.369], [8.162, 0.165, 17.75], [1.98, 2.739, 16.032], [3.5, 3.954, 13.977], [4.459, 8.336, 17.864], [1.158, 5.327, 14.924], [4.81, 2.823, 13.956], [3.535, 6.938, 15.282], [2.804, 7.256, 11.88], [6.324, 6.784, 15.281], [4.66, 10.252, 15.261]]}, "structure_after_r2SCAN": {"cell_angstrom": [10.5, 10.5, 29.0], "elements": "Si O O Si O O Si O O O O O O O O O O O Si Si O Si O O O O Si Si O O Si O O Si Si O Si O Si Si O O O O Si Si O O O O O O O Si Si O O O Si Si Si O O Si O O O Si O O O Si O O O O Hf O O O O Hf O O O O Hf O O O O O O Hf O Hf O O Hf O O O O Hf Hf Hf Hf Hf O Hf Hf Hf Hf O Hf Hf Hf O Hf O O O O Hf O Hf O O O O O O O O O O Hf O O Hf O Hf O O Ge Al O Ge O O O O O Ge Ge O Al O O O O O Ge O O O Ge", "tags": "00100110100011011001000010011011101100100111100001101101110010010111010111121121111211222212122221221222112121112122112211122111221212221122211211111111111111111111111", "positions_angstrom": [[9.808, 4.388, 6.245], [6.827, 3.411, 8.039], [8.867, 5.858, 11.66], [0.954, 9.727, 6.692], [6.502, 7.398, 5.696], [4.859, 6.823, 10.176], [2.994, 4.506, 9.462], [2.878, 5.903, 8.601], [8.62, 7.66, 9.991], [0.759, 0.532, 5.707], [5.803, 4.938, 6.248], [9.678, 7.114, 7.7], [4.553, 5.286, 17.403], [4.675, 0.255, 11.475], [9.866, 4.404, 7.86], [2.829, 8.235, 9.432], [8.3, 1.888, 14.489], [4.779, 7.23, 7.534], [6.358, 0.833, 6.68], [8.934, 0.414, 11.422], [8.28, 4.0, 5.851], [10.03, 7.358, 6.137], [0.396, 3.266, 5.752], [7.738, 0.859, 7.579], [6.72, 4.499, 10.36], [0.888, 8.255, 6.011], [6.811, 3.658, 6.442], [9.813, 6.838, 10.751], [2.193, 9.765, 11.372], [4.859, 0.7, 7.397], [0.003, 4.34, 9.323], [0.881, 8.453, 14.076], [5.503, 2.41, 12.59], [3.263, 0.778, 7.831], [5.891, 3.48, 9.347], [3.45, 4.84, 11.014], [3.914, 7.117, 8.877], [10.159, 9.804, 7.714], [5.916, 1.32, 11.478], [6.037, 6.415, 6.892], [4.265, 3.652, 8.858], [0.804, 3.229, 13.159], [5.943, 2.023, 10.036], [1.54, 3.749, 9.393], [4.099, 6.26, 11.528], [0.844, 1.93, 6.557], [7.196, 6.24, 8.05], [6.655, 10.052, 5.699], [10.175, 5.834, 5.57], [2.389, 1.698, 11.814], [0.199, 5.851, 9.842], [2.39, 1.992, 7.12], [0.456, 7.926, 11.109], [3.143, 0.508, 10.988], [7.415, 8.677, 6.094], [9.347, 9.698, 12.446], [9.321, 3.7, 10.247], [3.153, 0.883, 9.43], [9.21, 0.554, 8.226], [8.287, 7.394, 8.469], [0.963, 1.759, 12.583], [6.299, 2.237, 5.836], [8.869, 8.301, 5.449], [2.04, 8.236, 10.887], [10.222, 1.77, 7.757], [7.892, 3.532, 12.448], [7.368, 0.682, 11.769], [4.981, 7.192, 14.233], [7.6, 8.695, 7.736], [9.024, 0.279, 9.812], [2.43, 9.941, 7.36], [8.174, 4.438, 11.174], [6.283, 0.04, 19.325], [10.138, 1.462, 11.749], [6.271, 7.777, 19.178], [6.26, 8.826, 22.982], [6.227, 3.856, 17.6], [3.0, 9.818, 15.556], [2.762, 8.829, 22.984], [1.4, 0.536, 17.068], [9.771, 5.381, 19.331], [9.52, 8.827, 17.054], [7.663, 5.354, 17.146], [4.506, 6.423, 20.979], [4.505, 0.116, 17.491], [4.971, 8.814, 13.867], [4.505, 2.426, 22.556], [9.758, 6.387, 22.94], [1.008, 9.148, 21.17], [2.758, 3.574, 22.993], [7.677, 7.892, 17.123], [6.256, 1.133, 22.926], [6.278, -0.143, 15.634], [2.759, 10.263, 21.45], [1.001, 1.178, 20.971], [6.26, 10.264, 21.454], [4.504, 1.173, 20.97], [1.089, 8.279, 17.031], [9.76, 10.267, 21.456], [9.76, 8.831, 22.988], [7.476, 2.266, 16.998], [4.509, 9.146, 21.164], [8.009, 1.177, 20.974], [4.51, 7.68, 22.56], [0.839, 1.37, 18.89], [8.111, 1.424, 18.846], [1.006, 2.425, 22.56], [2.881, 4.136, 17.576], [6.253, 3.574, 22.983], [0.933, 6.581, 18.824], [8.006, 6.509, 18.877], [1.592, 7.073, 15.342], [8.011, 7.68, 22.561], [4.5, 2.824, 17.257], [6.257, 5.014, 21.459], [2.757, 5.015, 21.466], [4.509, 6.69, 18.867], [2.558, 2.578, 18.831], [1.009, 7.682, 22.565], [9.756, 1.135, 22.931], [6.308, 5.213, 19.3], [2.673, 7.762, 19.039], [6.1, 3.589, 14.953], [9.758, 5.017, 21.467], [8.012, 6.426, 20.978], [2.809, 9.34, 17.716], [9.529, 7.22, 15.723], [2.729, 5.227, 19.314], [8.009, 3.9, 21.173], [8.012, 9.148, 21.168], [1.557, 5.669, 17.044], [2.759, 6.386, 22.937], [9.706, 7.777, 18.756], [2.754, 1.132, 22.921], [1.008, 3.901, 21.178], [6.262, 6.384, 22.931], [6.203, 9.268, 17.775], [2.72, 0.034, 19.343], [4.504, 3.897, 21.168], [8.007, 2.428, 22.56], [9.756, 3.576, 22.993], [4.462, 1.512, 18.887], [3.965, 1.34, 14.656], [1.004, 6.428, 20.983], [7.962, 6.348, 15.677], [2.147, 1.007, 15.512], [9.776, 2.5, 18.643], [1.828, 3.952, 14.35], [5.046, 6.323, 12.822], [6.261, 2.581, 19.166], [9.338, 10.106, 15.308], [8.504, 4.985, 14.659], [1.024, 0.729, 13.93], [7.777, 3.497, 14.185], [10.316, 9.765, 13.901], [9.826, 0.013, 19.299], [7.824, 0.872, 15.84], [8.102, -0.11, 17.401], [1.971, 2.877, 15.775], [3.523, 4.041, 13.868], [4.513, 8.156, 17.368], [1.113, 5.484, 14.345], [4.76, 2.857, 14.08], [3.553, 6.919, 14.972], [2.834, 7.223, 11.855], [6.373, 6.835, 15.004], [4.664, 10.126, 14.99]]}, "run_times": ["melt and quench of 2 cells with the learned potential PET-MAD, 64 runs (167 atoms): 1,915 to 5,042 s each on 4 vCPUs (AMD EPYC, Intel Xeon).", "r²SCAN relaxation, 128 runs (167 atoms): 102 to 1,306 s each on 16 vCPUs (AMD EPYC, Intel Xeon).", "HSE06 single point, 4 runs (167 atoms): 376 to 426 s each on 16 vCPUs (AMD EPYC)."]}